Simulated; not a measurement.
{"formula": "Ca5MgIn6", "space_group": "Immm", "property": "optical response and colour of a metal", "method": {"name": "r²SCAN", "program": "dft", "known_error": "In our tests on 21 metals, its reflectance near 633 nm missed the measured one by 4 percentage points in the median, but by 19 to 28 in copper, TiN and AuAl₂, and in an earlier test by 38 in VN."}, "notes": ["The spectrum is that of independent particles, without local fields or spin–orbit coupling. The free electrons' damping isn't calculated, but taken as 0.1 eV. The transitions between bands are smeared by 0.1 eV, and their lifetimes, which would smooth peaks and dips, are left out.", "A reflectance is a flat surface's at normal incidence, and the colour is that of its mirror reflection in daylight. They and ε are means over polarisations. The film is free-standing and has that mean ε, and the sunlight is AM1.5G. The sphere is far smaller than the wavelength, and a value for a range is a mean over photon energy.", "The lowest plasmon is taken as the first energy at which ε₁ rises through zero with an ε₂ under 2, or under 5 if that zero is sharp. The strongest peak of energy loss can lie far higher. Over 8 eV ε₁ often grazes zero, so the plasmon can be many eV wide, and another zero could have counted. Its energy hasn't been tested against measurement."], "values": {"unscreened_plasma_energy_of_free_electrons_eV": 4.4, "least_unscreened_plasma_energy_over_polarisations_eV": 3.52, "polarisation_of_plasmon_and_onset": "along a", "lowest_plasmon_eV": 11.11, "interband_onset_eV": null, "reflectance_percent": {"450 nm": 57, "550 nm": 58, "633 nm": 68, "650 nm": 70}, "permittivity_at_633_nm": {"ε1": -11, "ε2": 12}, "interband_ε2": {"0.5 eV": 78, "0.75 eV": 34, "1 eV": 32, "1.25 eV": 27, "1.5 eV": 22, "2 eV": 11, "3 eV": 9.3, "5 eV": 4.3}, "plasmonic_quality_−ε1/ε2_at_633_nm": 0.92, "colour_CIELAB": {"L*": 82, "a*": 6, "b*": 2, "C*": 7}, "sunlight_absorbed_by_an_opaque_piece_percent": 31, "daylight_through_a_10_nm_film_percent": 34, "width_of_hyperbolic_range_eV": 0.0, "absorption_of_a_small_sphere_in_water_um2_per_um3": {"400 to 700 nm": 22, "700 to 1350 nm": 4.3}, "mean_interband_ε2_from_800_to_2500_nm": 33}, "structure": {"cell": {"a": 5.422, "b": 7.499, "c": 16.105}, "sites": [["Ca", "2a", 0, 0, 0], ["Ca", "4i", 0, 0, 0.321], ["Ca", "4j", 0.5, 0, 0.1614], ["Mg", "2d", 0.5, 0, 0.5], ["In", "4h", 0, 0.2173, 0.5], ["In", "8l", 0, 0.2751, 0.1577]], "relaxed_in": "r²SCAN", "starting_structure": "a calculated one from the Alexandria database"}, "ground_state": {"method": "r²SCAN", "program": "dft", "energy_above_hull_meV_per_atom": 31, "magnetic_order": "none"}, "notes_on_the_results": {"notes": ["The free electrons' plasma energy is 4.40 eV (4.8 along a, 3.5 along b and 4.8 along c). The plasmon is given for light polarised along a, where the crystal conducts best. With the transitions between bands, the lowest plasmon lies at 11.11 eV, where that polarisation's ε₁ rises through zero and ε₂, with the free electrons' part, is 0.23.", "For light polarised along a, the ε₂ of the transitions between bands is already over 1 at 0.3 eV, the lowest energy that is looked at, so no onset is given. A clear window, in which it stays under 1 just above the plasmon, is looked for only where the plasmon lies under 5 eV.", "At 633 nm, depending on the polarisation, it reflects 69% along a, 65% along b and 71% along c, a contrast of 5 points by the unrounded values.", "The absorption of a small sphere of it in water has no strong, clear peak between 0.5 and 5 eV, but rises to 125 μm² per μm³ by 5 eV. The sphere's plasmon needs ε₁ near −3.5 and a small ε₂."]}, "run_times": {"this_property": ["r²SCAN single point with independent-particle optics (12 atoms, 200 k-points, 100-point k-mesh for the optics, 185 bands, k·p interpolation between the k-points): 2.8 min on 4 vCPUs (AMD EPYC)."]}}